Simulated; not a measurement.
{"formula": "BaPu2Se4", "space_group": "Cmcm", "property": "refractive index and optical absorption", "method": {"name": "r²SCAN+rVV10 by independent particles, moved to HSE06's gap, without excitons, local fields, phonons or spin–orbit coupling", "program": "dft", "known_error": "In our test on PbTe, whose gap spin–orbit coupling nearly closes, this method falsely made it a solar cell of 28% efficiency."}, "notes": ["Spin–orbit coupling, which is left out, splits a partly filled f shell, and may change the gap and this spectrum markedly.", "The onsets share the error of HSE06's gap. We have no test on such magnets, and in our tests on four magnetic dioxides of actinides HSE06 missed the measured gap by 0.3 eV on average.", "Coordinates of k are in the reciprocal axes of the conventional cell.", "The remaining notes are on the crystal's structure and ground state.", "A partly filled 5f shell has several states in r²SCAN, and a calculation can end in one that is up to 0.1 eV per atom above the lowest, with another gap and another ranking of the magnetic orders.", "r²SCAN puts the filled 5f levels of plutonium too high and the empty ones too low, so the real gap may be much wider than r²SCAN's.", "The ground state's two gaps alone don't show whether spin–orbit coupling has inverted the bands.", "With spin–orbit coupling a gap in r²SCAN+rVV10 is usually too narrow, unless the bands are inverted, so it needn't be nearer the real one than the gap without.", "r²SCAN+rVV10 can choose the wrong magnetic order, or give one to a crystal that really has none."], "caution": "Some of these results are doubtful; see the notes after them.", "structure": {"cell": {"a": 4.286, "b": 13.977, "c": 14.19}, "sites": [["Ba", "4c", 0, 0.1116, 0.25], ["Pu", "8f", 0, 0.3665, 0.0658], ["Se", "4a", 0, 0, 0], ["Se", "4c", 0, 0.4432, 0.25], ["Se", "8f", 0, 0.2669, 0.6142]], "relaxed_in": "r²SCAN+rVV10", "starting_structure": "a calculated one from the Alexandria database"}, "values": {"refractive_index_at_long_wavelengths": 2.57, "electronic_permittivity": 6.58, "refractive_index_at_589_nm": 2.94, "refractive_index_at_589_nm_by_polarisation": {"along a": 3.17, "along b": 2.87, "along c": 2.76}, "birefringence_at_long_wavelengths": 0.132, "birefringence_at_589_nm": 0.438, "abbe_number": null, "onset_of_direct_absorption_at_1_per_μm_eV": 1.76, "onset_above_band_gap_eV": 0.34, "onset_of_direct_absorption_at_10_per_μm_eV": 2.22, "direct_absorption_at_589_nm_per_μm": 6.5, "efficiency_of_an_ideal_solar_cell_0.5_μm_thick_by_direct_absorption_percent": 21.1}, "ground_state": {"method": "r²SCAN+rVV10", "program": "dft", "energy_above_hull_meV_per_atom": 21, "magnetic_order": "ferrimagnetic"}, "notes_on_the_results": {"notes": ["Spin–orbit coupling takes much of r²SCAN+rVV10's gap, so this spectrum, which lacks it, may be far from the real one.", "Every transition is moved up by 1.11 eV, which makes the least direct gap 1.75 eV, as in HSE06. The band gap in HSE06 is 1.41 eV, and without phonons nothing is absorbed between the two.", "The transition across r²SCAN+rVV10's least direct gap, at the zone-boundary point k = (0, 1, 0), is weak: its Kane energy 2|p|²/m is 0.24 eV, as a mean over polarisations (0.21 along a, 0.49 along b and 0.02 along c). The first transition at that point whose mean Kane energy is 1 eV or more lies 2.08 eV higher.", "Some polarisation reaches 1 per μm at 1.75 eV, and at 1.97 eV all of them do, a spread of 0.22 eV. By axis, it is first reached at 1.76 eV along a, 1.75 eV along b and 1.96 eV along c.", "Up to 9 eV, the mean ε₂, smoothed by 0.1 eV, has peaks of 3.3 at 2.4 eV, 7.6 at 5.6 eV and 7.4 at 7.6 eV.", "Light of 589 nm lies above the direct gap, so the index there is the real part of a complex one, which we haven't tested and which can change fast with the wavelength. The mean index doesn't rise from 656 nm to 486, where it is 2.90 and 2.52, so it has no Abbe number.", "Sunlight (AM1.5G) offers 32.3 mA/cm² above the band gap of 1.41 eV, of which a film 500 nm thick on a mirror, with no reflection at its front, absorbs 20.7 by direct transitions. With only the radiative loss of a perfect absorber with that gap, a film's efficiency would be 21.1%. With so indirect a gap a real film also absorbs with a phonon's help, as silicon does, and could be far more efficient. That is as uncertain as the absorption near the edge.", "The shift exceeds the gap that it corrects, so the strength of the absorption near the edge is uncertain. Where that absorption is strong, the index is uncertain too, even at long wavelengths. In a magnet one shift for all transitions is crude, and those within an ion's own shell, which colour many such crystals, are missing. Its magnetic order, with its orbitals, has less symmetry than the given structure, and so adds to any difference between polarisations. Domains, or warmth, would average that part out. With Pu, spin–orbit coupling could lower the edge by anything from almost nothing to about 1.2 eV, and no value from this spectrum is corrected for that. If p, d or f levels of Pu form a band edge, spin–orbit coupling mixes them, which can brighten a weak or forbidden transition, though not one that parity forbids, and can shrink the spread between polarisations. r²SCAN+rVV10 misplaces the f levels of Pu, so the transitions from or to them are unreliable.", "The order of its spins splits polarisations that the given structure makes alike, so the spread of the onsets is unsure, and the birefringence may owe something to that order.", "The remaining notes are on the crystal's structure and ground state.", "The crystal lies 21 meV per atom above another structure of this formula, one built by analogy with a form of BaLu₂Se₄, in space group Pnma.", "The ground state's moments on plutonium are the spins alone, without the orbital moments that spin–orbit coupling brings. The real moments on plutonium, and their order, may be quite different, or they may vanish.", "Relaxing the crystal in its magnetic order failed or led to another order, so its structure is not its own minimum.", "A distortion to a lower symmetry strains the crystal by up to 0.5% and shifts atoms by up to 0.04 Å, which is averaged out in the structure that is given."]}, "run_times": {"this_property": ["HSE06 single point with band energies, 2 runs (14 atoms, 20 k-points, bands at 7 k-points, spin-polarised): 2.4 to 3.5 h each on 16 vCPUs (Intel Xeon).", "PBEsol+U single point, 2 runs (14 atoms, 8 k-points, spin-polarised): 65 s to 8.1 min each on 4 vCPUs (Intel Xeon).", "PBEsol+U search for the lowest filling of the orbitals (14 atoms, 8 k-points, spin-polarised, light settings): 12 min on 4 vCPUs (Intel Xeon).", "r²SCAN+rVV10 single point with independent-particle optics, with its SCF unconverged, 4 runs (14 atoms, 96 k-points, spin-polarised): from 13 min to 45 min (both of those: 1 k-point for the optics, 81 empty bands) on 16 vCPUs (Intel Xeon), summing to 1.8 h.", "r²SCAN+rVV10 single point with independent-particle optics, 2 runs (14 atoms, 96 k-points, spin-polarised): 24 min (1 k-point for the optics, 81 empty bands) and 1.7 h (133 empty bands, k·p interpolation between the k-points) on 32 vCPUs (Intel Xeon).", "Together these used 194 vCPU-hours."]}}